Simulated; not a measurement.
{"formula": "Ti3AuC", "space_group": "Pm-3m", "property": "Mössbauer parameters", "of": {"nucleus": "197Au"}, "method": {"name": "r²SCAN", "program": "dft", "known_error": "In our tests on ten salts, and no alloy, its splittings missed the measured ones by 0.4 mm/s on average, and by as much where they were small."}, "notes": ["The parameters are for atoms at rest. They are calculated with harder PAW data than usual. Velocities are for the γ ray of 77.3 keV.", "The line was fitted to shifts from −1.47 to +2.45 mm/s, so one outside that range may be further off.", "The values leave out spin–orbit coupling."], "structure": {"cell": {"a": 4.163}, "sites": [["Ti", "3c", 0, 0.5, 0.5], ["Au", "1a", 0, 0, 0], ["C", "1b", 0.5, 0.5, 0.5]], "relaxed_in": "r²SCAN", "starting_structure": "a calculated one from the Alexandria database"}, "values": {"sites": {"Au": {"isomer_shift_mm_per_s": null, "quadrupole_splitting_mm_per_s": 0}}}, "ground_state": {"method": "r²SCAN", "program": "dft", "energy_above_hull_meV_per_atom": 0, "magnetic_order": "none"}, "notes_on_the_results": {"notes": ["At Au the isomer shift comes out as +4.55 mm/s.", "By Löwdin's projections, Au's d orbitals hold 9.50 electrons. These counts move charge from anions to cations, so they compare only between sites with like neighbours, and to about 0.03 electron.", "The isomer shift is against a source in Pt, from the density at the nucleus by a straight line that is fitted to the measured shifts of 12 sites. It misses those by nearly a fifth of their range, so the shift isn't given as a value."]}, "run_times": {"this_property": ["r²SCAN single point with electric field gradients, 2 runs (5 atoms, 800 eV cutoff): 16 s (2,916 k-points) and 23 s (5,488 k-points) on 4 vCPUs (AMD EPYC).", "r²SCAN single point (5 atoms, 1,372 k-points): 6 s on 4 vCPUs (AMD EPYC).", "Together these used 3.0 vCPU-minutes."]}}